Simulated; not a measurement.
{"formula": "LiTlHPO3", "space_group": "C2", "property": "Bader charges", "method": {"name": "r²SCAN+rVV10, with Bader's analysis of the density", "program": "our DFT code", "known_error": "In our tests on over 100 crystals, our DFT code's and VASP's mean charges of an element differed by 0.01 e in the median, and by about 0.3 e at most, in perchlorates, where our DFT code's match a calculation with all the electrons."}, "notes": ["A Bader charge is not an oxidation state: in a salt it's usually smaller, and in an alloy it also counts how the atoms share the space.", "Our own script averages the atoms' charges, and gives any maximum of the density on a bond between two like atoms of a non-metal or metalloid to those atoms.", "The values leave out spin–orbit coupling.", "The remaining notes are on the crystal's structure and ground state.", "The gap in r²SCAN+rVV10 is typically 20 to 30% too narrow, by our tests.", "With spin–orbit coupling a gap in r²SCAN+rVV10 is usually too narrow, so it needn't be nearer the real one than the gap without."], "structure": {"cell": {"a": 14.194, "b": 5.006, "c": 5.317, "beta": 90.73}, "sites": [["Li", "4c", 0.2483, 0, 0.1843], ["Tl", "4c", 0.0891, 0.0319, 0.7497], ["H", "4c", 0.0568, 0.6013, 0.2177], ["P", "4c", 0.1429, 0.4919, 0.3083], ["O", "4c", 0.1362, 0.1904, 0.268], ["O", "4c", 0.1494, 0.5633, 0.5871], ["O", "4c", 0.2202, 0.6218, 0.1512]], "relaxed_in": "r²SCAN+rVV10", "starting_structure": "a measured one from the Crystallography Open Database"}, "values": {"mean_charges_e": {"Li": 0.9, "Tl": 0.78, "H": -0.61, "P": 3.66, "O": -1.58}, "mean_basin_volumes_Å3": {"Li": 2.9, "Tl": 28.5, "H": 10.4, "P": 3.7, "O": 16.3}}, "ground_state": {"method": "r²SCAN+rVV10", "program": "our DFT code", "energy_above_hull_meV_per_atom": 1, "magnetic_order": "none"}, "run_times": {"this_property": ["Our DFT code, r²SCAN+rVV10 single point with Bader charges (14 atoms, 192 k-points): 11 s on 16 vCPUs (AMD EPYC)."]}}